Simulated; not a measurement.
{"material": "GaN with Mg on 16.7% of the cation sites and Hf on 16.7% of the cation sites, as a (0001) film at -2% biaxial strain", "series": ["GaN with 8 Mg on cation sites and 8 X on cation sites, in a cell of 48 formula units, as a film at -2% strain: the element X changes", "GaN with n Mg on cation sites and n Hf on cation sites, in a cell of 48 formula units, as a film at -2% strain: the number n changes", "GaN with 8 Mg on cation sites and 8 Hf on cation sites, in a cell of 48 formula units, as a film: the strain changes", "GaN with 8 X on cation sites and 8 Hf on cation sites, in a cell of 48 formula units, as a film at -2% strain: the element X changes"], "method": "Plane-wave PAW DFT in our DFT code, with static nuclei, in a neutral periodic cell of 48 formula units, Ga32Mg8Hf8N48. Structures were searched with the learned potential PET-MAD, which also proposed the steps, and relaxed on r²SCAN+rVV10's forces at the k-point (¼, ¼, ¼). Values in r²SCAN, PBEsol and LDA are each relaxed again in that functional, on its own lattice, and HSE06's are single points on the r²SCAN+rVV10 structures. Energies, gaps and charges are taken on four k-points that include Γ, after a search for lower electronic states, which also tries spin in the main method, and in the others if the gap is narrow. A gap is between the last filled and the first empty level there, a defect's included. The smooth cutoff is centred at 570 eV, or 510 eV in HSE06. The film is a bulk cell with no surfaces, whose plane is held at this strain from the same composition's stress-free wurtzite phase (positive is tensile). Its height is free. The cations are in one fixed quasi-random arrangement. Coordinations are Hoppe's effective ones, with their weighted bond lengths. The dopants' and vacancies' sites aren't searched again in the reversed state, so it can differ in energy. Uniform reversal is a climbing elastic band on which the columns of atoms along c are held in step. The atoms are otherwise free. A barrier is its top over the starting state. That top wasn't tested for a second unstable direction, so a lower way may lie beside it. The polarisation is half the charge that a reversal moves along c, by Berry phases. Those phases, and the images' and the reversed state's energies, are at (¼, ¼, ¼). The steepest slope is the field along c at which the band's own path would run downhill throughout. Nothing is relaxed in a field, so it only estimates the intrinsic coercive field. Real films switch by nuclei and moving walls, at lower fields. The free path holds no atoms, and its barrier depends on the cell's size. It was searched with PET-MAD, on which its way between the saddles rests. The other methods have only the saddle that is highest in the main one.", "known_errors": ["The checks against measurements give mean differences, for r²SCAN+rVV10 unless another method is named. Our marks were set beforehand. A value's is in brackets, and changes between compositions or stresses have to be within 50% of their size, with 80% going the right way.", "The polarisation, against the remanent one of AlScN, AlBN, AlYN, AlGdN, GaScN and ZnMgO films: 7% off on 15 values (mark 10%); the changes are 37% off; 6 of 6 go the right way. This met our marks.", "The steepest slope of a uniform reversal's energy against its polarisation, in stress-free cells, against alloy films' coercive fields: 4.0 times as large on 9 values (mark 50%). This missed our marks. In clamped AlScN it's 6 times. Films switch by nuclei and moving walls.", "That slope's relative changes, against those of coercive fields: the changes are 39% off; 12 of 14 go the right way. This met our marks.", "Barriers have no measured values. Other dopants weren't checked, nor the effects of vacancies.", "VASP's r²SCAN+rVV10 differs by 1% on 6 barriers (of 228 meV per formula unit on average).", "In undoped crystals, on 24 barriers (of 409 meV per formula unit on average), the differences from the RPA are 3% for r²SCAN+rVV10, 4% for r²SCAN, 8% for PBEsol, 4% for LDA and 2% for HSE06.", "The free path is searched twice, the second time harder, and the lower sound one is kept. ", "Our DFT code warns that the Berry phases' mesh is coarse, but 2×2×4 k-points changed 7 polarisations by 0.2% at most.", "Another quasi-random arrangement of the dopants changed 12 uniform barriers by 4% on average, and 19 meV per formula unit at most."], "starting_state": {"r²SCAN+rVV10": {"a_A": 3.213, "c_A": 5.297, "c_over_a": 1.649, "mean_u": 0.3756, "least_and_most_buckling_of_a_column_A": [0.53, 0.73], "volume_per_cation_site_A3": 23.67, "by_element": {"Ga": {"coordination": 3.9, "bond_A": 1.94, "bader_charge_e": 1.65}, "Mg": {"coordination": 4.0, "bond_A": 2.041, "bader_charge_e": 1.69}, "Hf": {"coordination": 4.0, "bond_A": 2.029, "bader_charge_e": 2.31}, "N": {"coordination": 3.9, "bond_A": 1.969, "bader_charge_e": -1.77}}, "mean_stress_in_the_plane_GPa": -6.9}, "gap_eV": {"r²SCAN+rVV10": 2.12, "HSE06": 2.92}}, "uniform_reversal": {"by the layered hexagonal structure": {"motion": "Each buckled layer flattens, and buckles the other way.", "barrier_meV_per_formula_unit": {"r²SCAN+rVV10": 462.4, "r²SCAN": 455.9, "PBEsol": 438.7, "LDA": 459.6, "HSE06": 464.3}, "polarisation_uC_per_cm2": {"r²SCAN+rVV10": 130.4, "r²SCAN": 129.8, "PBEsol": 130.2, "LDA": 132.8}, "steepest_slope_as_a_field_there_and_back_MV_per_cm": {"r²SCAN+rVV10": [35.9, 36.2], "r²SCAN": [35.6, 35.9], "PBEsol": [33.9, 34.3], "LDA": [35.9, 36.1]}, "reversed_state's_energy_meV_per_formula_unit": {"r²SCAN+rVV10": -1.3, "r²SCAN": -1.1, "PBEsol": -1.2, "LDA": -1.5}, "r²SCAN+rVV10": {"anions'_mean_travel_against_the_cations_A": 1.317, "effective_charge_of_an_anion_over_that_travel_e": -2.93, "images": {"charge_switched_uC_per_cm2": [0.0, 3.9, 15.4, 38.0, 65.8, 96.9, 130.4, 162.1, 192.5, 220.6, 243.9, 256.4, 260.7], "energy_meV_per_formula_unit": [0.0, 10.4, 53.2, 159.0, 301.5, 417.7, 462.7, 422.0, 310.8, 167.1, 55.3, 9.5, -1.3], "largest_force_left_eV_per_A": 0.08}}, "top": {"r²SCAN+rVV10": {"a_A": 3.213, "c_A": 5.106, "c_over_a": 1.589, "mean_u": 0.5003, "least_and_most_buckling_of_a_column_A": [-0.01, 0.0], "volume_per_cation_site_A3": 22.82, "by_element": {"Ga": {"coordination": 3.1, "bond_A": 1.834, "bader_charge_e": 1.67}, "Mg": {"coordination": 3.4, "bond_A": 1.953, "bader_charge_e": 1.7}, "Hf": {"coordination": 4.0, "bond_A": 2.011, "bader_charge_e": 2.33}, "N": {"coordination": 3.2, "bond_A": 1.875, "bader_charge_e": -1.78}}, "mean_stress_in_the_plane_GPa": -28.2}, "gap_eV": {"r²SCAN+rVV10": 1.95, "HSE06": 2.7}}}}, "lowest_free_path_found": {"search": "PET-MAD relaxed 10 paths, towards 1 reversed state. The one that was kept, by its r²SCAN+rVV10 top, began as the route by the layered hexagonal structure, taken by single columns. It has 22 high summits in PET-MAD, of which r²SCAN+rVV10 refined 1.", "barrier_meV_per_formula_unit": {"r²SCAN+rVV10": 87.4, "r²SCAN": 81.3, "PBEsol": 81.5, "LDA": 87.8, "HSE06": 78.1}, "r²SCAN+rVV10": {"barrier_eV_per_cell": 4.2, "barrier_over_the_lowest_uniform_one": 0.19, "columns_at_the_top": {"under a fifth of the way": 7, "on their way": 1, "over four fifths of the way": 16}}, "top": {"r²SCAN+rVV10": {"a_A": 3.213, "c_A": 5.423, "c_over_a": 1.688, "mean_u": 0.5476, "least_and_most_buckling_of_a_column_A": [-0.78, 0.8], "volume_per_cation_site_A3": 24.23, "by_element": {"Ga": {"coordination": 3.9, "bond_A": 1.932, "bader_charge_e": 1.65}, "Mg": {"coordination": 3.9, "bond_A": 2.041, "bader_charge_e": 1.69}, "Hf": {"coordination": 4.0, "bond_A": 2.025, "bader_charge_e": 2.32}, "N": {"coordination": 3.8, "bond_A": 1.962, "bader_charge_e": -1.77}}, "mean_stress_in_the_plane_GPa": -7.3}, "gap_eV": {"r²SCAN+rVV10": 2.03, "HSE06": 2.81}}}, "changes": {"from": "GaN with Mg on 16.7% of the cation sites and Hf on 16.7% of the cation sites, as a (0001) film at 0% biaxial strain", "the barrier to uniform reversal by the layered hexagonal structure, in meV per formula unit": {"r²SCAN+rVV10": 118.1, "r²SCAN": 109.6, "PBEsol": 113.0, "LDA": 121.1, "HSE06": 111.4, "methods_agree_on_the_sign": "yes"}, "the barrier on the lowest free path found, in meV per formula unit": {"r²SCAN+rVV10": -2.2, "r²SCAN": -3.3, "PBEsol": -1.8, "LDA": -1.3, "HSE06": -4.2, "methods_agree_on_the_sign": "too close to tell"}, "the polarisation that reverses by the layered hexagonal structure, in μC/cm²": {"r²SCAN+rVV10": 9.8, "r²SCAN": 9.3, "PBEsol": 9.7, "LDA": 10.1, "methods_agree_on_the_sign": "yes"}}, "r²SCAN+rVV10_structure_at_the_top_by_the_layered_hexagonal_structure": {"cell_A": [[9.638, 0.0, 0.0], [0.0, 11.129, 0.0], [0.0, 0.0, 10.212]], "fractional_positions": {"Ga": "0.9994 0.0165 0.9729; 0.1700 0.2457 0.0001; 0.9985 0.1604 0.2337; 0.9875 0.9997 0.4644; 0.1610 0.2471 0.4473; 0.9998 0.1699 0.7047; 0.1624 0.4104 0.7156; 0.0024 0.6776 0.2047; 0.1655 0.9258 0.2235; 0.9911 0.4996 0.4652; 0.9977 0.6648 0.7353; 0.1622 0.9310 0.7176; 0.3353 0.1626 0.2448; 0.4942 0.4013 0.2245; 0.5071 0.2428 0.4949; 0.3361 0.4980 0.9661; 0.5104 0.7415 0.9516; 0.4926 0.9259 0.1850; 0.5135 0.7560 0.4880; 0.5009 0.9164 0.7432; 0.8322 0.2462 0.9641; 0.6606 0.1590 0.2053; 0.6648 0.9940 0.4641; 0.8267 0.2447 0.4696; 0.6706 0.1585 0.7263; 0.8373 0.4129 0.7171; 0.6674 0.5028 0.9434; 0.8329 0.9246 0.1766; 0.6730 0.5021 0.4930; 0.8296 0.7557 0.4722; 0.6813 0.6728 0.7251; 0.8357 0.9225 0.7593", "Mg": "0.1635 0.4147 0.2272; 0.3297 0.0042 0.9467; 0.3371 0.0011 0.4863; 0.3273 0.1674 0.6939; 0.5015 0.4188 0.7085; 0.3440 0.6613 0.7210; 0.6596 0.9956 0.9673; 0.8346 0.7556 0.9660", "Hf": "0.0020 0.4954 0.9761; 0.1799 0.7607 0.9408; 0.1654 0.7536 0.5002; 0.4971 0.2507 0.9352; 0.3376 0.6666 0.2228; 0.3348 0.4918 0.4742; 0.8268 0.4103 0.2226; 0.6708 0.6689 0.2152", "N": "0.9959 0.9982 0.2241; 0.1640 0.2410 0.2294; 0.9947 0.1658 0.4670; 0.1474 0.4138 0.4525; 0.9945 0.0052 0.7140; 0.1577 0.2521 0.7185; 0.0006 0.1794 0.9721; 0.1808 0.4124 0.9910; 0.9967 0.5131 0.1914; 0.1632 0.7591 0.2209; 0.9885 0.6618 0.4814; 0.1554 0.9224 0.4670; 0.9988 0.4974 0.7495; 0.1673 0.7544 0.7199; 0.0086 0.6714 0.9586; 0.1553 0.9272 0.9743; 0.3312 0.0005 0.2229; 0.4970 0.2427 0.2012; 0.3345 0.1785 0.4648; 0.5173 0.4087 0.4912; 0.3348 0.9929 0.7105; 0.5073 0.2434 0.7284; 0.3278 0.1694 0.9741; 0.5005 0.4297 0.9411; 0.3407 0.4901 0.2565; 0.5039 0.7645 0.2163; 0.3463 0.6733 0.4484; 0.5050 0.9134 0.4693; 0.3185 0.4969 0.6843; 0.5143 0.7470 0.7246; 0.3455 0.6592 0.9981; 0.4895 0.9024 0.9589; 0.6632 0.9960 0.2027; 0.8291 0.2348 0.2277; 0.6653 0.1597 0.4614; 0.8304 0.4141 0.4460; 0.6685 0.9957 0.7285; 0.8305 0.2508 0.7067; 0.6727 0.1665 0.9697; 0.8182 0.4102 0.9946; 0.6491 0.4911 0.2225; 0.8443 0.7617 0.2100; 0.6705 0.6632 0.4451; 0.8289 0.9154 0.4686; 0.6821 0.5078 0.7146; 0.8411 0.7564 0.7288; 0.6701 0.6598 0.9945; 0.8425 0.9263 0.9673"}}, "run_times": ["one route's r²SCAN+rVV10 relaxations and elastic bands in our DFT code, with starts and steps from PET-MAD (96 atoms): 1,054 s on 8 vCPUs (AMD EPYC 9755).", "a search for paths with PET-MAD, and its r²SCAN+rVV10 saddles in our DFT code, 2 runs (96 atoms): 2,600 to 5,060 s each on 16 vCPUs (AMD EPYC 9755, Intel Xeon 6975P-C).", "r²SCAN+rVV10 single points in our DFT code, with a search for lower electronic states and Bader charges (96 atoms): 860 s on 8 vCPUs (AMD EPYC 9755).", "the phases, bands and saddle relaxed again in r²SCAN, in our DFT code, with steps from PET-MAD (96 atoms): 1,023 s on 8 vCPUs (AMD EPYC 9755).", "r²SCAN single points in our DFT code, with a search for lower electronic states (96 atoms): 323 s on 8 vCPUs (AMD EPYC 9755).", "the phases, bands and saddle relaxed again in PBEsol, in our DFT code, with steps from PET-MAD (96 atoms): 814 s on 8 vCPUs (AMD EPYC 9755).", "PBEsol single points in our DFT code, with a search for lower electronic states (96 atoms): 83 s on 8 vCPUs (AMD EPYC 9755).", "the phases, bands and saddle relaxed again in LDA, in our DFT code, with steps from PET-MAD (96 atoms): 821 s on 8 vCPUs (AMD EPYC 9755).", "LDA single points in our DFT code, with a search for lower electronic states (96 atoms): 81 s on 8 vCPUs (AMD EPYC 9755).", "HSE06 single points in our DFT code, with a search for lower electronic states (96 atoms): 35 s on one H100.", "r²SCAN+rVV10 single points in our DFT code, with a search for lower electronic states and Berry phases (96 atoms): 640 s on 8 vCPUs (AMD EPYC 9755).", "r²SCAN single points in our DFT code, with a search for lower electronic states and Berry phases (96 atoms): 746 s on 8 vCPUs (AMD EPYC 9755).", "PBEsol single points in our DFT code, with a search for lower electronic states and Berry phases (96 atoms): 181 s on 8 vCPUs (AMD EPYC 9755).", "LDA single points in our DFT code, with a search for lower electronic states and Berry phases (96 atoms): 154 s on 8 vCPUs (AMD EPYC 9755)."]}